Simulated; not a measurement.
{"formula": "Yb2Pt2Pb", "space_group": "P4/mbm", "property": "band gap", "method": {"name": "HSE06, without phonons or spin–orbit coupling", "program": "dft", "known_error": "In our tests HSE06 closed several narrow gaps, of up to 0.3 eV, and an optical one of 0.75 eV. A zero can also be false where the real crystal has a lower symmetry."}, "notes": ["The remaining notes are on the crystal's structure and ground state.", "r²SCAN binds trivalent Yb too weakly, by about 0.6 eV for each Yb atom beyond its usual error, and divalent YbCl₂ by 0.4, in our tests against measurement. It also puts Yb's filled 4f levels too high, which narrows the gap of a compound of divalent Yb or closes it."], "caution": "The crystal's structure or ground state is in some doubt; see the notes after the results.", "structure": {"cell": {"a": 7.698, "c": 3.738}, "sites": [["Yb", "4g", 0.1692, 0.6692, 0], ["Pt", "4h", 0.3713, 0.8713, 0.5], ["Pb", "2b", 0, 0, 0.5]], "relaxed_in": "r²SCAN", "starting_structure": "a calculated one from the Materials Project"}, "values": {"band_gap_eV": 0.0, "band_gap_with_spin_orbit_eV": null}, "ground_state": {"method": "r²SCAN", "program": "dft", "energy_above_hull_meV_per_atom": 13, "band_gap_eV": 0.0, "band_gap_with_spin_orbit_eV": 0.0, "magnetic_order": "none", "kind_of_order_is_decided_in_this_method": false}, "notes_on_the_results": {"notes": ["HSE06 with spin–orbit coupling wasn't run, since so plain a metal would have no gap with it either.", "The remaining notes are on the crystal's structure and ground state.", "The crystal's relaxation began in space group P4_2/mnm with 20 atoms in the primitive cell, and ended within 0.03 Å of the higher symmetry of space group P4/mbm.", "The magnetic order is undecided, since the lowest states are too close to rank with confidence.", "Spin–orbit coupling takes the ground state's density of states at the Fermi level from 1.08 to 2.00 per eV per atom. So large a change may come from a sharp peak, and is then unreliable."]}, "run_times": {"this_property": ["HSE06 single point with band energies (10 atoms, 64 k-points, bands at 8 k-points): 2.1 min on 16 vCPUs (AMD EPYC)."]}}